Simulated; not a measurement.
{"formula": "Sc2BiAs", "space_group": "P6_3/mmc", "property": "orbital make-up of the electronic states", "method": {"name": "r²SCAN, with Löwdin's projections of the states", "program": "our DFT code", "known_error": "In our tests on 61 crystals, our DFT code and VASP agreed within 0.05 eV on a centre and 1 point on a share nine times in ten, but another choice of orbitals often changes a share by 10 to 60% of itself, and typically moves a centre by 0.1 eV, or by 0.3 for an early metal's d and 0.7 for a metal's p."}, "notes": ["Our DFT code projects the states on free atoms' orbitals, made orthogonal by Löwdin's method, and our own script averages over energy, so counts and shares are approximate.", "A shell's centre is the mean energy of the middle 80% of its filled states, over all its element's atoms, and its marks are the means around their 10% and 90% points. Its count includes its share of the bonds, so a formally empty shell has one too.", "Energies are from the Fermi level, and states are counted down to −17 eV. A shell may have gaps between its marks, so its centre is a mean and needn't be a level. Weight in a distant band can pull a mark far out, and the centre too.", "Densities of states are of both spins, and are converged to about 5%, except beside narrow peaks and in dips. Those at the Fermi level are averaged over about 0.1 eV, so beside a steep edge they take in its tail.", "The rest of the states lies in shells that aren't named, such as most elements' outer s, or in no orbital, as between the atoms. Most metals' empty p shells aren't projected on, so their neighbours' counts and shares take in part of that weight.", "The d shell of Sc is wide enough to take in part of the neighbours' states, so its weight in the filled states and at the Fermi level can be too high.", "These states are calculated without spin–orbit coupling, which would split Bi 6p."], "values": {"filled_shells": {"Sc 3d": {"electrons_per_atom": 1.8, "centre_eV": -2.3, "lower_mark_eV": null, "upper_mark_eV": -0.6}, "Bi 6s": {"electrons_per_atom": 1.7, "centre_eV": -10.79, "lower_mark_eV": -11.5, "upper_mark_eV": -9.6}, "Bi 6p": {"electrons_per_atom": 3.9, "centre_eV": -2.28, "lower_mark_eV": -4.1, "upper_mark_eV": -0.8}, "As 4s": {"electrons_per_atom": 1.6, "centre_eV": -11.09, "lower_mark_eV": -11.6, "upper_mark_eV": -10.2}, "As 4p": {"electrons_per_atom": 4.1, "centre_eV": -3.05, "lower_mark_eV": -4.4, "upper_mark_eV": -1.9}}, "states_at_the_fermi_level_per_eV_per_atom": 0.23, "mean_states_per_eV_per_atom_in_ranges_from_the_fermi_level": {"−1.5 to 0 eV": 0.37, "−0.3 to 0 eV": 0.21, "0 to 0.3 eV": 0.32, "0 to 1.5 eV": 0.5}, "shares_at_the_fermi_level_percent": {"Sc 3d": 72, "Bi 6p": 18, "As 4p": 5, "the rest": 4}, "states_at_the_fermi_level_per_eV_per_atom_of_its_element": {"Sc 3d": 0.33, "Bi 6s": 0.001, "Bi 6p": 0.16, "As 4s": 0.001, "As 4p": 0.05}}, "structure": {"cell": {"a": 4.032, "c": 13.493}, "sites": [["Sc", "4f", "1/3", "2/3", 0.6104], ["Bi", "2c", "1/3", "2/3", 0.25], ["As", "2a", 0, 0, 0]], "relaxed_in": "r²SCAN", "starting_structure": "a calculated one, made by putting other elements into a structure from the Materials Project or the Crystallography Open Database and relaxing it with the learned potential PET-OMat"}, "ground_state": {"method": "r²SCAN", "program": "our DFT code", "energy_above_hull_meV_per_atom": 17, "magnetic_order": "none"}, "notes_on_the_results": {"notes": ["Part of Sc 3d lies far down, among the s bands, which pull its lower mark down to −6.9 eV, so that isn't given as a value.", "Within 1.5 eV of the Fermi level the density of states, per eV and atom and averaged over about 0.1 eV, is highest (0.84) at the upper end of that range. Within 1.5 eV of the Fermi level it is lowest (0.21) at −0.20 eV."]}, "run_times": {"this_property": ["Our DFT code, r²SCAN single point with density of states (8 atoms, 300 k-points, 1,805-point k-mesh for the density of states): 33 s on 4 vCPUs (AMD EPYC)."]}}